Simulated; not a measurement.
{"step": "IrCp(CO)2* → IrCp(CO)* + CO*", "covered_by": "(Cp)*, 3 in the cell, or 1.9 a nm²", "abbreviations": {"Cp": "cyclopentadienyl, C5H5"}, "face": "Ir(111)", "about": "Part of a network of reactions for the thermal atomic layer deposition of Ir on itself. The slab was cut from the crystal at rev-vdW-DF2's lattice (a = 3.859 Å), and is 11.1 Å thick, with its lowest 67% of atoms held. In rev-vdW-DF2's tests of this slab with Cl, CO and an adatom, a finer k-mesh than the energies' moved an energy of adsorption by up to 0.02 eV (1.0%), a wider cell (where the site was the same) by 0.05 eV (2.3%), and more held layers by 0.06 eV (2.9%), where the percentages are of those energies' mean size.", "method": "Plane-wave PAW DFT in our DFT code. rev-vdW-DF2 made the structures and vibrations, from starts that learned potentials proposed, and r²SCAN+rVV10, optB88-vdW and RPBE are single points on those structures. optB88-vdW is close kin to rev-vdW-DF2, so their agreement shows little. RPBE has no dispersion, so it binds large fragments too weakly, to the slab and to each other. A star marks what is adsorbed. Energies are electronic, with no zero-point energy unless they say so. PET-MAD ran with D3 dispersion. The slab is Ir150, with its lowest 100 atoms held, in a cell of 1.61 nm² by 30 Å, with a dipole correction. Its k-mesh is 2×2 shifted for structures and 3×3 shifted for energies, which are extrapolated from a Gaussian smearing of 0.2 eV. Each energy had a search for lower electronic states. rev-vdW-DF2's also tested for a magnet, and the other methods have spin only where it found one. In a bond or a structure the slab's atoms are marked (s) and the layer's (l), and z is from the slab's highest atom under the layer alone. Atoms count as bonded within 1.22 times the sum of their covalent radii plus 0.1 Å, and hollows of different stacking aren't told apart. Wavenumbers are with the slab held still, so by the reduced mass the stretch of a bond to one of its atoms is too low, by up to about half where that atom is much the lighter. The layer is held still too, so the stretch of a heavy atom's bond to one of its light atoms can be several times too low. The layer's copies are spectators, and whatever the equation names is added to them. Every structure has that same count, which stay whole on the slab but are arranged anew, and its energy is taken against the layer alone, as its own search arranged it, which needn't be the lowest way. What is added can squeeze the spectators into the rest of a small cell, which can cost more than on a wide face at this coverage. Only a metal atom that is added, bare or in a complex, may bond to spectators, and not if one of its ligands is their like. Any other bond to one counts as another species, and so as another step. Whether such a layer would form, or last at a process's temperature, isn't tested here. Each reactant and product is at its lowest found, in a cell of its own with the whole layer. But IrCp(CO)2* was sought by landing the free molecule, so a lower form may lie behind a barrier. A path may pass through such a form, and the values still count from the given one.", "the_layer_alone_in_rev-vdW-DF2": {"copies_by_their_bonds": {"C to 1 Ir (×5)": 3}}, "search": "The learned potential PET-MAD began 18 scans and 40 guesses with the bonds half made, tried tops in 64 further arrangements of the spectators, and refined the lowest. DFT tried 2 of its lowest paths, and a lower one may exist. Moves between sites, of the spectators too, are taken to be faster than the step.", "known_errors": ["Against 15 barriers of small molecules on Ru, Rh, Ir and NiAl, derived from measurements (three are those of functionals that match molecular beams, one of them RPBE), the mean absolute error was 0.41 eV (46% of the mean size) in rev-vdW-DF2, 0.50 (55%) in r²SCAN+rVV10, 0.35 (39%) in optB88-vdW and 0.16 (18%) in RPBE. On average rev-vdW-DF2 put the 7 from the gas 0.56 eV (77%) too low, the 5 splittings on the surface 0.29 eV (31%) too low and the 3 recombinations 0.28 eV (22%) too high. In rev-vdW-DF2, 29 differences between them of over 0.2 eV (0.87 on average) were 58% off, and 86% had the right sign. So rev-vdW-DF2 missed our pass mark (0.2 eV and 25%, with differences under 50% off and 85% right in sign). RPBE met it. Trends between faces are barely tested. No measured case had a halogen, a precursor or a large ligand, or was on Mo or a silicide.", "In all 26 whole reactions that were checked against tabulated enthalpies (of metal halides, carbonyls and RuO₄), all four methods put the way from the gaseous precursor to the film too far uphill, by a mean 1.6 to 1.9 eV a molecule (47% to 57% of the mean size). Their spread doesn't show this error, and how it's shared among the steps is unknown.", "That check is of clean faces. Among spectators only two values were checked, water's binding among O on Ru and CO's barrier to burning among O on Rh (with 0.44 of a layer, against the measured 0.5), and the mean absolute error was 0.18 eV (20% of the mean size) in rev-vdW-DF2, 0.33 (37%) in r²SCAN+rVV10, 0.18 (21%) in optB88-vdW and 0.27 (30%) in RPBE. These are too few for a pass.", "A lower arrangement may exist. A fragment that is no step's reactant has seldom had such a start.", "Of 161 random states and tops on covered faces, a search twice as long from another seed found one lower by over 0.1 eV for 29 (18%), by 1.12 eV at most, and only a higher one for 25. It found one for 1 of the 2 that had none.", "In 14 random cases with no spin in the narrower cells, VASP's r²SCAN+rVV10 gave the saddles' heights over their two ends within 0.008 eV of this program's on average (1.0% of their mean size), and 0.04 eV at worst."], "outcome": "The top is a saddle that was converged on DFT's forces, with a negative curvature along its mode. DFT relaxations from its two sides gave the structures before and after it. Those could stop at 0.05 eV/Å, so either may be a shelf and no true minimum.", "top_above_the_reactants_eV": {"covered": {"rev-vdW-DF2": 0.11, "r²SCAN+rVV10": 0.11, "optB88-vdW": 0.01, "RPBE": -0.5, "range": "0.61 eV, 334% of their mean size (0.10 eV without RPBE)"}, "clean": {"rev-vdW-DF2": 0.32, "r²SCAN+rVV10": 0.3, "optB88-vdW": 0.27, "RPBE": -0.06}}, "top_above_the_free_molecule_eV": {"covered": {"rev-vdW-DF2": -2.96, "r²SCAN+rVV10": -3.5, "optB88-vdW": -2.99, "RPBE": -0.75, "range": "2.75 eV, 108% of their mean size (0.54 eV without RPBE)", "signs": "agree"}, "clean": {"rev-vdW-DF2": -3.23, "r²SCAN+rVV10": -3.79, "optB88-vdW": -3.18, "RPBE": -1.43}}, "rise_of_the_top_from_the_clean_face_eV": {"rev-vdW-DF2": 0.27, "r²SCAN+rVV10": 0.28, "optB88-vdW": 0.19, "RPBE": 0.68, "range": "0.49 eV, 138% of their mean size (0.09 eV without RPBE)", "signs": "agree"}, "entrance": "PET-MAD pressed the molecule through the layer onto the slab and lifted it off in several ways, and DFT relaxed only the highest point of the lowest one or two, with the height of its centre held and springs that keep its bonds from stretching far, which can raise it. A point whose layer then moved by over 0.8 Å is passed over, so the easiest way in may be lower. It lay 3.1 Å from the slab, and at -0.66 eV against the free molecule in rev-vdW-DF2. So no clear barrier over the gas was seen, but the potential may hide one further in.", "rates": {"about": "By transition-state theory, at kT/h over the highest in free energy of the top and the two sides, with no tunnelling, diffusion or count of equivalent paths. Where two fragments meet, a constant is per site, and is to be multiplied by both coverages. The adsorbate's atoms vibrate harmonically on a rigid slab, with imaginary modes and those under 50 cm⁻¹ raised to that, which understates the entropy of what is loosely bound. They leave out the layer's own vibrations and the entropy of its arrangements. The products apart have no energy here, so no rise to them is counted.", "°C": [200, 300, 400], "forward": {"rev-vdW-DF2_zero_point_change_to_the_top_eV": 0.02, "rev-vdW-DF2_prefactor_over_the_top_at_300_°C_per_s": "9.3e+13", "log10_rate_constant_per_s": {"rev-vdW-DF2": [12.5, 12.8, 13.0], "r²SCAN+rVV10": [12.6, 12.9, 13.1], "optB88-vdW": [13.0, 13.1, 13.1], "RPBE": [13.0, 13.1, 13.1], "range": [0.5, 0.3, 0.1], "range_without_RPBE": [0.5, 0.3, 0.1]}}, "from_the_gas": {"about": "Of an ideal gas that is trapped at every collision, and then either leaves or takes this step, on 15 sites a nm². It assumes a free way to where the path begins, which may be a ready hole in the layer, so the real chance may be orders of magnitude lower.", "collisions_per_site_and_s_at_10_Pa": [4600.0, 4100.0, 3800.0], "log10_chance_per_collision_if_the_way_in_is_free": {"rev-vdW-DF2": [0.0, 0.0, 0.0], "r²SCAN+rVV10": [0.0, 0.0, 0.0], "optB88-vdW": [0.0, 0.0, 0.0], "RPBE": [-4.4, -4.8, -5.0], "range": [4.4, 4.8, 5.0], "range_without_RPBE": [0.0, 0.0, 0.0]}}}, "in_rev-vdW-DF2": {"apart": {"IrCp(CO)2*": "Ir to 3 Ir; C to 1 Ir (×5)"}, "along_the_path": {"before": {"eV_against_the_top_on_the_structures_mesh": -0.06, "parting_Ir1–C12_Å": 2.1, "bonded": "Ir to 3 Ir; C to 1 Ir (×2)"}, "top": {"eV_against_the_top_on_the_structures_mesh": 0.0, "parting_Ir1–C12_Å": 2.5, "bonded": "Ir to 3 Ir; C to 1 Ir (×2)"}, "after": {"eV_against_the_top_on_the_structures_mesh": -0.05, "parting_Ir1–C12_Å": 3.02, "bonded": "Ir to 3 Ir; C to 1 Ir (×2)"}}, "at_the_top": {"bonds_to_the_slab_Å": {"Ir1–Ir(s)": [2.6, 2.69, 2.83], "C12–Ir(s)": [1.86], "C14–Ir(s)": [1.96]}, "own_bonds_Å": {"Ir1–C2": 2.23, "Ir1–C4": 2.23, "C2–C4": 1.44, "Ir1–C6": 2.25, "C4–C6": 1.43, "Ir1–C8": 2.25, "C6–C8": 1.44, "Ir1–C10": 2.28, "C2–C10": 1.44, "C8–C10": 1.43, "Ir1–C12": 2.5, "C12–O13": 1.18, "Ir1–C14": 2.05, "C14–O15": 1.2}, "bader_charge_e": -0.22, "bader_charges_e": {"Ir1": 0.41, "C2": -0.09, "C4": -0.07, "C6": -0.08, "C8": -0.09, "C10": -0.08, "C12": 0.86, "O13": -1.14, "C14": 0.77, "O15": -1.13}, "work_function_eV": {"the_layer_alone": 4.04, "with_it": 3.86}, "wavenumbers_cm-1": "89i 53 58 65 72 78 106 123 144 240 284 296 299 335 428 443 464 507 535 545 563 778 800 805 806 822 876 895 984 992 1040 1041 1098 1240 1322 1329 1392 1404 1719 1853 3123 3138 3142 3149 3164", "to_the_nearest_spectators_Å": ["H3–H(l) 2.33", "O15–H(l) 2.69", "H3–H(l) 2.91"], "structure_Å": "Ir1 0.00 0.00 2.11; C2 -0.96 -1.60 3.33; H3 -1.83 -2.15 2.97; C4 -0.97 -0.37 4.08; H5 -1.86 0.19 4.37; C6 0.38 0.02 4.33; H7 0.71 0.92 4.84; C8 1.23 -0.97 3.72; H9 2.32 -0.94 3.70; C10 0.41 -1.99 3.14; H11 0.75 -2.86 2.58; C12 1.95 1.55 1.92; O13 2.40 1.96 2.93; C14 -1.18 1.67 1.93; O15 -1.63 2.42 2.75; Ir(s) 1.63 1.19 0.13; Ir(s) 0.22 -1.20 -0.19; Ir(s) -1.20 1.22 0.03; H(l) -3.84 -3.27 2.59; H(l) -3.19 4.58 2.39; H(l) -4.13 -0.44 2.48"}}, "notes": ["Where a top lies below the reactants or the products, the barrier is only the rise to the higher of those."], "doubts": ["Some of these results are doubtful; see the notes after them."], "notes_on_the_results": {"doubts": ["IrCp(CO)2* has a ring that lies on the surface, and holds its Ir by only one carbon, so it's well on the way to splitting.", "IrCp(CO)2* on the clean face has a ring that lies on the slab, and holds its Ir by only one carbon, so it's well on the way to splitting."]}, "run_times": ["a search for a fragment's layers with the learned potential PET-MAD (230 atoms): 4,885 s on 16 vCPUs (AMD EPYC).", "anneals by molecular dynamics, and relaxations with a learned potential, and not DFT (180 atoms): 146 s on one shared H100.", "relaxations with a learned potential, and not DFT (180 atoms): 1 s on one shared H100.", "rev-vdW-DF2 relaxation of a slab in our DFT code, 4 runs (180 atoms): 257 to 403 s each on 16 vCPUs (AMD EPYC, Intel Xeon).", "a run of our DFT code that needed more memory, 2 runs (180 to 195 atoms): 261 to 338 s each on 16 vCPUs (AMD EPYC).", "rev-vdW-DF2 single point on a slab in our DFT code, with a search for lower electronic states, 2 runs (180 to 195 atoms): 884 to 1,815 s each on 32 vCPUs (AMD EPYC, Intel Xeon).", "a search for a fragment's poses with the learned potential PET-MAD (165 atoms): 2,507 s on 16 vCPUs (AMD EPYC).", "a search for a step's saddles with the learned potential PET-MAD, 2 runs (165 to 195 atoms): 2,881 to 3,074 s each on 16 vCPUs (AMD EPYC, Intel Xeon).", "a search for a fragment's poses among spectators with the learned potential PET-MAD (195 atoms): 1,752 s on 16 vCPUs (AMD EPYC).", "rev-vdW-DF2 search for a saddle and its ends in our DFT code, with the learned potential PET-MAD choosing the steps (195 atoms): 2,277 s on 16 vCPUs (AMD EPYC).", "r²SCAN+rVV10 single point on a slab in our DFT code, with a search for lower electronic states, 2 runs (180 to 195 atoms): 746 to 2,851 s each on 16 vCPUs (AMD EPYC, Intel Xeon).", "optB88-vdW single point on a slab in our DFT code, with a search for lower electronic states, 2 runs (180 to 195 atoms): 331 to 436 s each on 16 vCPUs (AMD EPYC).", "RPBE single point on a slab in our DFT code, with a search for lower electronic states, 2 runs (180 to 195 atoms): 235 to 302 s each on 16 vCPUs (AMD EPYC).", "rev-vdW-DF2 single point on a slab in our DFT code, with a search for lower electronic states (180 atoms): 118 s on 16 vCPUs (AMD EPYC).", "rev-vdW-DF2 force constants of an adsorbate by finite differences in our DFT code, 3 runs (195 atoms): 1,915 to 3,185 s each on 16 vCPUs (AMD EPYC)."]}